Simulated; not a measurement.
{"material": "amorphous Ta₀.₇Ca₀.₃O₁.₄₉N₀.₃₇ on GaN", "family": "amorphous insulators on GaN and silicon carbide", "design": {"channel": "GaN", "host": "Ta", "guest": "Ca", "share": 0.3, "nitrogen": 0.2}, "what": "one periodic stack of amorphous Ta₀.₇Ca₀.₃O₁.₄₉N₀.₃₇ and GaN(0001), with two interfaces", "formula": "Ca11Ga120Ta26H18N136O61", "method": "Quenched from the melt with the learned potential PET-MAD, and partly relaxed in r²SCAN with the channel's inner planes held. The barriers use this stack's line-up, HSE06 edges for the channel, and dielectric-dependent PBE0 edges for the vibrating glass. The channel is two mirrored halves, whose backs are capped with hydrogen and face each other across a gap.", "check_against_measurements": {"summary": "Barriers for holes were compared with 18 photoemission values from three groups, mostly of simple oxides on GaN. A change of insulator within one group's values was 0.63 eV off, against 1.03 eV for predicting no change, but among the metal oxides alone it was hardly better than predicting no change. Barriers for electrons failed the same check (1.6 eV off, no better than no change), and oxynitrides, the interface's own dipole and the other properties are unchecked.", "properties": {"barrier for holes": {"bar": "missed, with an error in a change of 0.63 eV, where 0.5 was allowed and predicting no change gives 1.03", "least_change_taken_as_resolved": "0.65 eV"}}, "failed": {"barrier for electrons": "an error in a change of 1.63 eV, against a bar of 0.50 and 1.60 for predicting no change"}}, "known_limit": "Against 12 measured cases on GaN and SiC, ten of this method's conduction edges were within about 0.8 eV, as often high as low. MgO's was about 3 eV too low, and that of an oxide of Al and Ti 1.5 eV too high. So a change in the barrier for electrons between insulators was no better than predicting none.", "caveats": ["By our own rule, a cell is partly crystallised if its cations' strongest Bragg peak is over half a perfect crystal's. Glassy ones have 0.15 to 0.4 of it, and some lie between.", "The hybrid's gaps of these glasses can miss those of real films by about 2 eV either way. Silica's is 9.9 eV against a measured 8.9 (Afanas'ev and Stesmans, 2000), and MgO's barriers on GaN are 2.3 eV for holes and 0.1 for electrons, against a measured 1.2 and 2.8 (Supardan and colleagues, 2019)."], "against_photoemission": "This very pair wasn't compared. In the check's Ta₂O₅ on GaN, the insulator's conduction edge over the channel's valence edge is 0.78 eV above one group's measured value, and the barrier for holes is 0.44 eV above one group's measured value. Nitrogen moves the valence edge, and this design may miss by another amount.", "quench_ps": 13.8, "partly_crystallised": false, "strongest_bragg_peak_of_the_cations": 0.338, "barriers_ev": {"electrons": 1.057, "holes": 0.395}, "r2scan_gap_at_one_k_point_ev": 2.02, "largest_force_left_ev_angstrom": 0.106, "structure_from_learned_potential": {"lattice_angstrom": [[9.567, 5.524, 0.0], [-9.567, 5.524, 0.0], [0.0, 0.0, 46.791]], "sites_fractional": [["Ga", 0.999, 0.5026, 0.5979], ["Ga", 0.1691, 0.8346, 0.6018], ["Ga", 0.0015, 0.0028, 0.6015], ["Ga", 0.1615, 0.3301, 0.5991], ["Ga", 0.3265, 0.6639, 0.6006], ["Ga", 0.3311, 0.1712, 0.6007], ["Ga", 0.4972, 0.5007, 0.5988], ["Ga", 0.6642, 0.8336, 0.5983], ["Ga", 0.4978, 0.0014, 0.5995], ["Ga", 0.6656, 0.3367, 0.5992], ["Ga", 0.8332, 0.6697, 0.5967], ["Ga", 0.8322, 0.1684, 0.5986], ["N", 0.1663, 0.6696, 0.5856], ["N", 0.3324, 0.0043, 0.5871], ["N", 0.1646, 0.1658, 0.5855], ["N", 0.3285, 0.4988, 0.586], ["N", 0.4955, 0.833, 0.5864], ["N", 0.498, 0.3346, 0.5862], ["N", 0.6641, 0.6678, 0.585], ["N", 0.8333, 0.0001, 0.5867], ["N", 0.6643, 0.1679, 0.5856], ["N", 0.8315, 0.5004, 0.5844], ["N", 0.0045, 0.8385, 0.5869], ["N", 0.9973, 0.3343, 0.5854], ["Ga", 0.1671, 0.6676, 0.5442], ["Ga", 0.3329, 0.0007, 0.5449], ["Ga", 0.1665, 0.1663, 0.5442], ["Ga", 0.3324, 0.4999, 0.5443], ["Ga", 0.4989, 0.8332, 0.5444], ["Ga", 0.4995, 0.3331, 0.5443], ["Ga", 0.666, 0.6665, 0.5436], ["Ga", 0.8341, 0.0, 0.5444], ["Ga", 0.6662, 0.1669, 0.5441], ["Ga", 0.833, 0.4994, 0.5434], ["Ga", 0.002, 0.8351, 0.5447], ["Ga", 0.9999, 0.3335, 0.5439], ["N", 0.0, 0.5, 0.5305], ["N", 0.1667, 0.8333, 0.5305], ["N", 0.0, 0.0, 0.5305], ["N", 0.1667, 0.3333, 0.5305], ["N", 0.3333, 0.6667, 0.5305], ["N", 0.3333, 0.1667, 0.5305], ["N", 0.5, 0.5, 0.5305], ["N", 0.6667, 0.8333, 0.5305], ["N", 0.5, 0.0, 0.5305], ["N", 0.6667, 0.3333, 0.5305], ["N", 0.8333, 0.6667, 0.5305], ["N", 0.8333, 0.1667, 0.5305], ["Ga", 0.0, 0.5, 0.4886], ["Ga", 0.1667, 0.8333, 0.4886], ["Ga", 0.0, 0.0, 0.4886], ["Ga", 0.1667, 0.3333, 0.4886], ["Ga", 0.3333, 0.6667, 0.4886], ["Ga", 0.3333, 0.1667, 0.4886], ["Ga", 0.5, 0.5, 0.4886], ["Ga", 0.6667, 0.8333, 0.4886], ["Ga", 0.5, 0.0, 0.4886], ["Ga", 0.6667, 0.3333, 0.4886], ["Ga", 0.8333, 0.6667, 0.4886], ["Ga", 0.8333, 0.1667, 0.4886], ["N", 0.1667, 0.6667, 0.4749], ["N", 0.3333, 1.0, 0.4749], ["N", 0.1667, 0.1667, 0.4749], ["N", 0.3333, 0.5, 0.4749], ["N", 0.5, 0.8333, 0.4749], ["N", 0.5, 0.3333, 0.4749], ["N", 0.6667, 0.6667, 0.4749], ["N", 0.8333, 1.0, 0.4749], ["N", 0.6667, 0.1667, 0.4749], ["N", 0.8333, 0.5, 0.4749], ["N", 0.0, 0.8333, 0.4749], ["N", 1.0, 0.3333, 0.4749], ["Ga", 0.1667, 0.6667, 0.4331], ["Ga", 0.3333, 1.0, 0.4331], ["Ga", 0.1667, 0.1667, 0.4331], ["Ga", 0.3333, 0.5, 0.4331], ["Ga", 0.5, 0.8333, 0.4331], ["Ga", 0.5, 0.3333, 0.4331], ["Ga", 0.6667, 0.6667, 0.4331], ["Ga", 0.8333, 1.0, 0.4331], ["Ga", 0.6667, 0.1667, 0.4331], ["Ga", 0.8333, 0.5, 0.4331], ["Ga", 0.0, 0.8333, 0.4331], ["Ga", 1.0, 0.3333, 0.4331], ["N", 0.0, 0.5, 0.4194], ["N", 0.1667, 0.8333, 0.4194], ["N", 0.0, 0.0, 0.4194], ["N", 0.1667, 0.3333, 0.4194], ["N", 0.3333, 0.6667, 0.4194], ["N", 0.3333, 0.1667, 0.4194], ["N", 0.5, 0.5, 0.4194], ["N", 0.6667, 0.8333, 0.4194], ["N", 0.5, 0.0, 0.4194], ["N", 0.6667, 0.3333, 0.4194], ["N", 0.8333, 0.6667, 0.4194], ["N", 0.8333, 0.1667, 0.4194], ["Ga", 0.0, 0.5, 0.3776], ["Ga", 0.1667, 0.8333, 0.3776], ["Ga", 0.0, 0.0, 0.3776], ["Ga", 0.1667, 0.3333, 0.3776], ["Ga", 0.3333, 0.6667, 0.3776], ["Ga", 0.3333, 0.1667, 0.3776], ["Ga", 0.5, 0.5, 0.3776], ["Ga", 0.6667, 0.8333, 0.3776], ["Ga", 0.5, 0.0, 0.3776], ["Ga", 0.6667, 0.3333, 0.3776], ["Ga", 0.8333, 0.6667, 0.3776], ["Ga", 0.8333, 0.1667, 0.3776], ["N", 0.1667, 0.6667, 0.3639], ["N", 0.3333, 1.0, 0.3639], ["N", 0.1667, 0.1667, 0.3639], ["N", 0.3333, 0.5, 0.3639], ["N", 0.5, 0.8333, 0.3639], ["N", 0.5, 0.3333, 0.3639], ["N", 0.6667, 0.6667, 0.3639], ["N", 0.8333, 1.0, 0.3639], ["N", 0.6667, 0.1667, 0.3639], ["N", 0.8333, 0.5, 0.3639], ["N", 0.0, 0.8333, 0.3639], ["N", 1.0, 0.3333, 0.3639], ["H", 0.3333, 1.0, 0.3421], ["H", 0.1667, 0.1667, 0.3421], ["H", 0.3333, 0.5, 0.3421], ["H", 0.5, 0.8333, 0.3421], ["H", 0.6667, 0.6667, 0.3421], ["H", 0.6667, 0.1667, 0.3421], ["H", 0.8333, 0.5, 0.3421], ["H", 0.0, 0.8333, 0.3421], ["H", 1.0, 0.3333, 0.3421], ["Ga", 0.0048, 0.5121, 0.9996], ["Ga", 0.1711, 0.8311, 0.0096], ["Ga", 0.0057, 0.004, 0.9955], ["Ga", 0.1677, 0.3359, 0.9983], ["Ga", 0.343, 0.6724, 0.998], ["Ga", 0.3316, 0.1696, 0.9971], ["Ga", 0.5015, 0.5005, 0.9979], ["Ga", 0.6707, 0.8365, 0.0008], ["Ga", 0.5015, 0.0015, 0.9997], ["Ga", 0.6742, 0.3373, 0.001], ["Ga", 0.834, 0.6637, 0.9972], ["Ga", 0.837, 0.1723, 0.0067], ["N", 0.1771, 0.6677, 0.0158], ["N", 0.3361, 0.0045, 0.0137], ["N", 0.1663, 0.1678, 0.0129], ["N", 0.337, 0.5025, 0.0125], ["N", 0.5066, 0.8392, 0.0139], ["N", 0.5021, 0.3341, 0.0123], ["N", 0.6701, 0.6676, 0.0129], ["N", 0.8404, 0.0044, 0.0126], ["N", 0.6665, 0.1656, 0.0146], ["N", 0.8366, 0.506, 0.0151], ["N", 0.001, 0.8329, 0.0121], ["N", 0.0022, 0.3418, 0.0136], ["Ga", 0.1681, 0.6642, 0.057], ["Ga", 0.3362, 0.0037, 0.0562], ["Ga", 0.1666, 0.1667, 0.0544], ["Ga", 0.3343, 0.5004, 0.0545], ["Ga", 0.5003, 0.8335, 0.0553], ["Ga", 0.4999, 0.3339, 0.0545], ["Ga", 0.6667, 0.6654, 0.0548], ["Ga", 0.8346, 0.9991, 0.0556], ["Ga", 0.6655, 0.1666, 0.0565], ["Ga", 0.834, 0.5015, 0.0557], ["Ga", 0.9969, 0.833, 0.0554], ["Ga", 0.0025, 0.3362, 0.0559], ["N", 0.0, 0.5, 0.0692], ["N", 0.1667, 0.8333, 0.0692], ["N", 0.0, 0.0, 0.0692], ["N", 0.1667, 0.3333, 0.0692], ["N", 0.3333, 0.6667, 0.0692], ["N", 0.3333, 0.1667, 0.0692], ["N", 0.5, 0.5, 0.0692], ["N", 0.6667, 0.8333, 0.0692], ["N", 0.5, 0.0, 0.0692], ["N", 0.6667, 0.3333, 0.0692], ["N", 0.8333, 0.6667, 0.0692], ["N", 0.8333, 0.1667, 0.0692], ["Ga", 0.0, 0.5, 0.111], ["Ga", 0.1667, 0.8333, 0.111], ["Ga", 0.0, 0.0, 0.111], ["Ga", 0.1667, 0.3333, 0.111], ["Ga", 0.3333, 0.6667, 0.111], ["Ga", 0.3333, 0.1667, 0.111], ["Ga", 0.5, 0.5, 0.111], ["Ga", 0.6667, 0.8333, 0.111], ["Ga", 0.5, 0.0, 0.111], ["Ga", 0.6667, 0.3333, 0.111], ["Ga", 0.8333, 0.6667, 0.111], ["Ga", 0.8333, 0.1667, 0.111], ["N", 0.1667, 0.6667, 0.1247], ["N", 0.3333, 1.0, 0.1247], ["N", 0.1667, 0.1667, 0.1247], ["N", 0.3333, 0.5, 0.1247], ["N", 0.5, 0.8333, 0.1247], ["N", 0.5, 0.3333, 0.1247], ["N", 0.6667, 0.6667, 0.1247], ["N", 0.8333, 1.0, 0.1247], ["N", 0.6667, 0.1667, 0.1247], ["N", 0.8333, 0.5, 0.1247], ["N", 0.0, 0.8333, 0.1247], ["N", 1.0, 0.3333, 0.1247], ["Ga", 0.1667, 0.6667, 0.1665], ["Ga", 0.3333, 1.0, 0.1665], ["Ga", 0.1667, 0.1667, 0.1665], ["Ga", 0.3333, 0.5, 0.1665], ["Ga", 0.5, 0.8333, 0.1665], ["Ga", 0.5, 0.3333, 0.1665], ["Ga", 0.6667, 0.6667, 0.1665], ["Ga", 0.8333, 1.0, 0.1665], ["Ga", 0.6667, 0.1667, 0.1665], ["Ga", 0.8333, 0.5, 0.1665], ["Ga", 0.0, 0.8333, 0.1665], ["Ga", 1.0, 0.3333, 0.1665], ["N", 0.0, 0.5, 0.1802], ["N", 0.1667, 0.8333, 0.1802], ["N", 0.0, 0.0, 0.1802], ["N", 0.1667, 0.3333, 0.1802], ["N", 0.3333, 0.6667, 0.1802], ["N", 0.3333, 0.1667, 0.1802], ["N", 0.5, 0.5, 0.1802], ["N", 0.6667, 0.8333, 0.1802], ["N", 0.5, 0.0, 0.1802], ["N", 0.6667, 0.3333, 0.1802], ["N", 0.8333, 0.6667, 0.1802], ["N", 0.8333, 0.1667, 0.1802], ["Ga", 0.0, 0.5, 0.222], ["Ga", 0.1667, 0.8333, 0.222], ["Ga", 0.0, 0.0, 0.222], ["Ga", 0.1667, 0.3333, 0.222], ["Ga", 0.3333, 0.6667, 0.222], ["Ga", 0.3333, 0.1667, 0.222], ["Ga", 0.5, 0.5, 0.222], ["Ga", 0.6667, 0.8333, 0.222], ["Ga", 0.5, 0.0, 0.222], ["Ga", 0.6667, 0.3333, 0.222], ["Ga", 0.8333, 0.6667, 0.222], ["Ga", 0.8333, 0.1667, 0.222], ["N", 0.1667, 0.6667, 0.2357], ["N", 0.3333, 1.0, 0.2357], ["N", 0.1667, 0.1667, 0.2357], ["N", 0.3333, 0.5, 0.2357], ["N", 0.5, 0.8333, 0.2357], ["N", 0.5, 0.3333, 0.2357], ["N", 0.6667, 0.6667, 0.2357], ["N", 0.8333, 1.0, 0.2357], ["N", 0.6667, 0.1667, 0.2357], ["N", 0.8333, 0.5, 0.2357], ["N", 0.0, 0.8333, 0.2357], ["N", 1.0, 0.3333, 0.2357], ["H", 0.3333, 1.0, 0.2575], ["H", 0.1667, 0.1667, 0.2575], ["H", 0.3333, 0.5, 0.2575], ["H", 0.5, 0.8333, 0.2575], ["H", 0.6667, 0.6667, 0.2575], ["H", 0.6667, 0.1667, 0.2575], ["H", 0.8333, 0.5, 0.2575], ["H", 0.0, 0.8333, 0.2575], ["H", 1.0, 0.3333, 0.2575], ["O", 0.3164, 0.199, 0.6401], ["O", 0.1368, 0.942, 0.9044], ["O", 0.5128, 0.0198, 0.6398], ["N", 0.3256, 0.6567, 0.6417], ["O", 0.8592, 0.4643, 0.8378], ["Ta", 0.2901, 0.7829, 0.6698], ["O", 0.271, 0.4824, 0.8997], ["Ta", 0.178, 0.9603, 0.7828], ["O", 0.0303, 0.8537, 0.8541], ["O", 0.4887, 0.9688, 0.7955], ["O", 0.8088, 0.1581, 0.6381], ["O", 0.1398, 0.65, 0.6893], ["O", 0.801, 0.5691, 0.6895], ["Ta", 0.8889, 0.4433, 0.8795], ["O", 0.5494, 0.2098, 0.8362], ["O", 0.7417, 0.4363, 0.9009], ["Ta", 0.6112, 0.8159, 0.8738], ["Ta", 0.8394, 0.5162, 0.6557], ["Ta", 0.9323, 0.1885, 0.8592], ["O", 0.0112, 0.021, 0.6414], ["O", 0.013, 0.8586, 0.721], ["O", 0.7505, 0.8607, 0.7148], ["N", 0.3645, 0.7106, 0.9591], ["Ta", 0.1591, 0.8313, 0.8762], ["O", 0.3557, 0.9384, 0.6968], ["Ta", 0.94, 0.9645, 0.7307], ["O", 0.9476, 0.4054, 0.9153], ["O", 0.4747, 0.6392, 0.8595], ["Ca", 0.1671, 0.5168, 0.937], ["O", 0.8016, 0.9465, 0.8585], ["Ca", 0.1605, 0.1832, 0.9331], ["O", 0.5663, 0.2182, 0.6906], ["O", 0.4926, 0.5156, 0.6382], ["N", 0.2398, 0.6853, 0.8557], ["O", 0.4987, 0.0823, 0.9008], ["N", 0.7209, 0.3431, 0.9627], ["O", 0.3282, 0.958, 0.8543], ["Ca", 0.8133, 0.984, 0.6688], ["O", 0.5384, 0.8419, 0.7495], ["O", 0.741, 0.4095, 0.7376], ["O", 0.0058, 0.0805, 0.6974], ["Ta", 0.3982, 0.1039, 0.715], ["N", 0.912, 0.2724, 0.7381], ["Ca", 0.9354, 0.9353, 0.8199], ["Ta", 0.4262, 0.8593, 0.9338], ["N", 0.0235, 0.5812, 0.9624], ["O", 0.1165, 0.613, 0.7556], ["O", 0.0462, 0.3897, 0.8616], ["O", 0.6761, 0.4162, 0.7918], ["Ta", 0.241, 0.5682, 0.769], ["O", 0.4642, 0.3151, 0.7271], ["O", 0.8007, 0.0051, 0.7691], ["Ta", 0.4945, 0.6718, 0.6577], ["Ta", 0.7614, 0.27, 0.7186], ["Ta", 0.6205, 0.0154, 0.7688], ["O", 0.1281, 0.2972, 0.6376], ["O", 0.0063, 0.6383, 0.8854], ["Ta", 0.2709, 0.5262, 0.8632], ["O", 0.1455, 0.3337, 0.9605], ["O", 0.214, 0.8381, 0.8036], ["O", 0.9829, 0.1652, 0.8211], ["Ca", 0.2515, 0.3107, 0.7324], ["N", 0.1402, 0.3719, 0.7811], ["N", 0.8236, 0.6581, 0.9536], ["N", 0.6758, 0.3453, 0.6403], ["N", 0.7662, 0.2096, 0.864], ["O", 0.6489, 0.8187, 0.6387], ["O", 0.9981, 0.5149, 0.6373], ["O", 0.0141, 0.1471, 0.8893], ["O", 0.5211, 0.5215, 0.9573], ["Ta", 0.6634, 0.17, 0.6582], ["O", 0.4605, 0.7726, 0.6882], ["Ta", 0.9402, 0.2112, 0.7737], ["O", 0.7097, 0.0981, 0.6913], ["O", 0.21, 0.8358, 0.6404], ["Ca", 0.0959, 0.4354, 0.6697], ["Ca", 0.9619, 0.6344, 0.7251], ["O", 0.6887, 0.8315, 0.9614], ["Ta", 0.722, 0.3158, 0.8168], ["N", 0.194, 0.0976, 0.8081], ["Ca", 0.521, 0.2178, 0.9366], ["Ta", 0.3508, 0.8204, 0.8276], ["Ta", 0.2445, 0.2911, 0.804], ["Ca", 0.0881, 0.8304, 0.9462], ["O", 0.2715, 0.1302, 0.6941], ["O", 0.8361, 0.6595, 0.6352], ["N", 0.5377, 0.913, 0.8483], ["Ta", 0.5606, 0.7058, 0.7263], ["O", 0.3509, 0.5679, 0.7379], ["O", 0.9869, 0.8701, 0.7761], ["N", 0.403, 0.3681, 0.7807], ["O", 0.3281, 0.1689, 0.9585], ["O", 0.2774, 0.3863, 0.839], ["O", 0.3422, 0.6774, 0.8004], ["Ca", 0.9304, 0.9129, 0.8926], ["Ta", 0.5754, 0.4298, 0.7588], ["O", 0.534, 0.5925, 0.6919], ["O", 0.2553, 0.8032, 0.9144], ["Ta", 0.6712, 0.6815, 0.9409], ["O", 0.7069, 0.7273, 0.9011], ["N", 0.5641, 0.8657, 0.9076], ["Ta", 0.8526, 0.4866, 0.9411], ["N", 0.7735, 0.2083, 0.7924], ["O", 0.2329, 0.343, 0.686], ["O", 0.5846, 0.1195, 0.7404], ["O", 0.0579, 0.1276, 0.755], ["O", 0.3003, 0.0423, 0.7508], ["Ca", 0.507, 0.3838, 0.6752], ["O", 0.4938, 0.0152, 0.9602], ["Ta", 0.1648, 0.1768, 0.6633], ["O", 0.856, 0.3639, 0.6836], ["O", 0.0164, 0.9849, 0.9572], ["N", 0.6266, 0.6149, 0.7499], ["Ta", 0.5566, 0.0841, 0.8644]]}, "structure_after_r2scan": {"lattice_angstrom": [[9.567, 5.524, 0.0], [-9.567, 5.524, 0.0], [0.0, 0.0, 46.791]], "sites_fractional": [["Ga", 0.9989, 0.4996, 0.5981], ["Ga", 0.1695, 0.8313, 0.602], ["Ga", 0.0012, 0.9995, 0.6017], ["Ga", 0.1614, 0.3262, 0.5995], ["Ga", 0.3266, 0.6599, 0.6007], ["Ga", 0.3309, 0.1677, 0.6008], ["Ga", 0.497, 0.4973, 0.5989], ["Ga", 0.6639, 0.8304, 0.5987], ["Ga", 0.4978, 0.9982, 0.5996], ["Ga", 0.6657, 0.3333, 0.5998], ["Ga", 0.8329, 0.666, 0.5976], ["Ga", 0.8324, 0.1652, 0.599], ["N", 0.1663, 0.6665, 0.5858], ["N", 0.3324, 0.0011, 0.5872], ["N", 0.1645, 0.1623, 0.5856], ["N", 0.3284, 0.495, 0.586], ["N", 0.4959, 0.83, 0.5865], ["N", 0.4983, 0.3315, 0.5863], ["N", 0.6644, 0.665, 0.5853], ["N", 0.8331, 0.997, 0.5868], ["N", 0.6648, 0.1652, 0.5858], ["N", 0.8313, 0.4975, 0.5847], ["N", 0.004, 0.8347, 0.5873], ["N", 0.9977, 0.3314, 0.5857], ["Ga", 0.1671, 0.6673, 0.5443], ["Ga", 0.3329, 0.0003, 0.545], ["Ga", 0.1665, 0.166, 0.5443], ["Ga", 0.3323, 0.4994, 0.5444], ["Ga", 0.499, 0.8328, 0.5445], ["Ga", 0.4997, 0.3328, 0.5444], ["Ga", 0.6662, 0.6663, 0.5438], ["Ga", 0.834, 0.9997, 0.5446], ["Ga", 0.6664, 0.1667, 0.5443], ["Ga", 0.8329, 0.4992, 0.5437], ["Ga", 0.0018, 0.8345, 0.545], ["Ga", 1.0, 0.3332, 0.5441], ["N", 0.0, 0.5, 0.5305], ["N", 0.1667, 0.8333, 0.5305], ["N", 0.0, 0.0, 0.5305], ["N", 0.1667, 0.3333, 0.5305], ["N", 0.3333, 0.6667, 0.5305], ["N", 0.3333, 0.1667, 0.5305], ["N", 0.5, 0.5, 0.5305], ["N", 0.6667, 0.8333, 0.5305], ["N", 0.5, 0.0, 0.5305], ["N", 0.6667, 0.3333, 0.5305], ["N", 0.8333, 0.6667, 0.5305], ["N", 0.8333, 0.1667, 0.5305], ["Ga", 0.0, 0.5, 0.4886], ["Ga", 0.1667, 0.8333, 0.4886], ["Ga", 0.0, 0.0, 0.4886], ["Ga", 0.1667, 0.3333, 0.4886], ["Ga", 0.3333, 0.6667, 0.4886], ["Ga", 0.3333, 0.1667, 0.4886], ["Ga", 0.5, 0.5, 0.4886], ["Ga", 0.6667, 0.8333, 0.4886], ["Ga", 0.5, 0.0, 0.4886], ["Ga", 0.6667, 0.3333, 0.4886], ["Ga", 0.8333, 0.6667, 0.4886], ["Ga", 0.8333, 0.1667, 0.4886], ["N", 0.1667, 0.6667, 0.4749], ["N", 0.3333, 1.0, 0.4749], ["N", 0.1667, 0.1667, 0.4749], ["N", 0.3333, 0.5, 0.4749], ["N", 0.5, 0.8333, 0.4749], ["N", 0.5, 0.3333, 0.4749], ["N", 0.6667, 0.6667, 0.4749], ["N", 0.8333, 1.0, 0.4749], ["N", 0.6667, 0.1667, 0.4749], ["N", 0.8333, 0.5, 0.4749], ["N", 0.0, 0.8333, 0.4749], ["N", 1.0, 0.3333, 0.4749], ["Ga", 0.1667, 0.6667, 0.4331], ["Ga", 0.3333, 1.0, 0.4331], ["Ga", 0.1667, 0.1667, 0.4331], ["Ga", 0.3333, 0.5, 0.4331], ["Ga", 0.5, 0.8333, 0.4331], ["Ga", 0.5, 0.3333, 0.4331], ["Ga", 0.6667, 0.6667, 0.4331], ["Ga", 0.8333, 1.0, 0.4331], ["Ga", 0.6667, 0.1667, 0.4331], ["Ga", 0.8333, 0.5, 0.4331], ["Ga", 0.0, 0.8333, 0.4331], ["Ga", 1.0, 0.3333, 0.4331], ["N", 0.0, 0.5, 0.4194], ["N", 0.1667, 0.8333, 0.4194], ["N", 0.0, 0.0, 0.4194], ["N", 0.1667, 0.3333, 0.4194], ["N", 0.3333, 0.6667, 0.4194], ["N", 0.3333, 0.1667, 0.4194], ["N", 0.5, 0.5, 0.4194], ["N", 0.6667, 0.8333, 0.4194], ["N", 0.5, 0.0, 0.4194], ["N", 0.6667, 0.3333, 0.4194], ["N", 0.8333, 0.6667, 0.4194], ["N", 0.8333, 0.1667, 0.4194], ["Ga", 0.0, 0.5, 0.3776], ["Ga", 0.1667, 0.8333, 0.3776], ["Ga", 0.0, 0.0, 0.3776], ["Ga", 0.1667, 0.3333, 0.3776], ["Ga", 0.3333, 0.6667, 0.3776], ["Ga", 0.3333, 0.1667, 0.3776], ["Ga", 0.5, 0.5, 0.3776], ["Ga", 0.6667, 0.8333, 0.3776], ["Ga", 0.5, 0.0, 0.3776], ["Ga", 0.6667, 0.3333, 0.3776], ["Ga", 0.8333, 0.6667, 0.3776], ["Ga", 0.8333, 0.1667, 0.3776], ["N", 0.1667, 0.6667, 0.3639], ["N", 0.3333, 1.0, 0.3639], ["N", 0.1667, 0.1667, 0.3639], ["N", 0.3333, 0.5, 0.3639], ["N", 0.5, 0.8333, 0.3639], ["N", 0.5, 0.3333, 0.3639], ["N", 0.6667, 0.6667, 0.3639], ["N", 0.8333, 1.0, 0.3639], ["N", 0.6667, 0.1667, 0.3639], ["N", 0.8333, 0.5, 0.3639], ["N", 0.0, 0.8333, 0.3639], ["N", 1.0, 0.3333, 0.3639], ["H", 0.3333, 1.0, 0.3421], ["H", 0.1667, 0.1667, 0.3421], ["H", 0.3333, 0.5, 0.3421], ["H", 0.5, 0.8333, 0.3421], ["H", 0.6667, 0.6667, 0.3421], ["H", 0.6667, 0.1667, 0.3421], ["H", 0.8333, 0.5, 0.3421], ["H", 0.0, 0.8333, 0.3421], ["H", 1.0, 0.3333, 0.3421], ["Ga", 0.0009, 0.511, 0.9989], ["Ga", 0.1698, 0.832, 0.0097], ["Ga", 0.0062, 0.0035, 0.9957], ["Ga", 0.1659, 0.3357, 0.9985], ["Ga", 0.339, 0.6698, 0.9992], ["Ga", 0.3325, 0.1713, 0.9961], ["Ga", 0.4996, 0.5021, 0.998], ["Ga", 0.6709, 0.8364, 0.0012], ["Ga", 0.5, 0.998, 0.9988], ["Ga", 0.6705, 0.3363, 0.0007], ["Ga", 0.8277, 0.6608, 0.9955], ["Ga", 0.8359, 0.1716, 0.0062], ["N", 0.1726, 0.6667, 0.0157], ["N", 0.3361, 0.0047, 0.0132], ["N", 0.1671, 0.1682, 0.0128], ["N", 0.335, 0.5012, 0.0131], ["N", 0.5057, 0.8376, 0.0142], ["N", 0.5003, 0.3355, 0.0123], ["N", 0.6685, 0.6671, 0.0131], ["N", 0.8407, 0.0049, 0.013], ["N", 0.6646, 0.1643, 0.0141], ["N", 0.8333, 0.505, 0.0146], ["N", 0.9978, 0.83, 0.0118], ["N", 0.0002, 0.3414, 0.0136], ["Ga", 0.1674, 0.6639, 0.0567], ["Ga", 0.3365, 0.0042, 0.0557], ["Ga", 0.1671, 0.167, 0.0541], ["Ga", 0.3341, 0.4999, 0.0546], ["Ga", 0.5004, 0.8337, 0.0553], ["Ga", 0.4995, 0.3341, 0.0543], ["Ga", 0.6667, 0.6651, 0.0547], ["Ga", 0.8348, 0.9996, 0.0555], ["Ga", 0.6652, 0.1665, 0.056], ["Ga", 0.8335, 0.5015, 0.0552], ["Ga", 0.9958, 0.8322, 0.0551], ["Ga", 0.0021, 0.3362, 0.0556], ["N", 0.0, 0.5, 0.0692], ["N", 0.1667, 0.8333, 0.0692], ["N", 0.0, 0.0, 0.0692], ["N", 0.1667, 0.3333, 0.0692], ["N", 0.3333, 0.6667, 0.0692], ["N", 0.3333, 0.1667, 0.0692], ["N", 0.5, 0.5, 0.0692], ["N", 0.6667, 0.8333, 0.0692], ["N", 0.5, 0.0, 0.0692], ["N", 0.6667, 0.3333, 0.0692], ["N", 0.8333, 0.6667, 0.0692], ["N", 0.8333, 0.1667, 0.0692], ["Ga", 0.0, 0.5, 0.111], ["Ga", 0.1667, 0.8333, 0.111], ["Ga", 0.0, 0.0, 0.111], ["Ga", 0.1667, 0.3333, 0.111], ["Ga", 0.3333, 0.6667, 0.111], ["Ga", 0.3333, 0.1667, 0.111], ["Ga", 0.5, 0.5, 0.111], ["Ga", 0.6667, 0.8333, 0.111], ["Ga", 0.5, 0.0, 0.111], ["Ga", 0.6667, 0.3333, 0.111], ["Ga", 0.8333, 0.6667, 0.111], ["Ga", 0.8333, 0.1667, 0.111], ["N", 0.1667, 0.6667, 0.1247], ["N", 0.3333, 1.0, 0.1247], ["N", 0.1667, 0.1667, 0.1247], ["N", 0.3333, 0.5, 0.1247], ["N", 0.5, 0.8333, 0.1247], ["N", 0.5, 0.3333, 0.1247], ["N", 0.6667, 0.6667, 0.1247], ["N", 0.8333, 1.0, 0.1247], ["N", 0.6667, 0.1667, 0.1247], ["N", 0.8333, 0.5, 0.1247], ["N", 0.0, 0.8333, 0.1247], ["N", 1.0, 0.3333, 0.1247], ["Ga", 0.1667, 0.6667, 0.1665], ["Ga", 0.3333, 1.0, 0.1665], ["Ga", 0.1667, 0.1667, 0.1665], ["Ga", 0.3333, 0.5, 0.1665], ["Ga", 0.5, 0.8333, 0.1665], ["Ga", 0.5, 0.3333, 0.1665], ["Ga", 0.6667, 0.6667, 0.1665], ["Ga", 0.8333, 1.0, 0.1665], ["Ga", 0.6667, 0.1667, 0.1665], ["Ga", 0.8333, 0.5, 0.1665], ["Ga", 0.0, 0.8333, 0.1665], ["Ga", 1.0, 0.3333, 0.1665], ["N", 0.0, 0.5, 0.1802], ["N", 0.1667, 0.8333, 0.1802], ["N", 0.0, 0.0, 0.1802], ["N", 0.1667, 0.3333, 0.1802], ["N", 0.3333, 0.6667, 0.1802], ["N", 0.3333, 0.1667, 0.1802], ["N", 0.5, 0.5, 0.1802], ["N", 0.6667, 0.8333, 0.1802], ["N", 0.5, 0.0, 0.1802], ["N", 0.6667, 0.3333, 0.1802], ["N", 0.8333, 0.6667, 0.1802], ["N", 0.8333, 0.1667, 0.1802], ["Ga", 0.0, 0.5, 0.222], ["Ga", 0.1667, 0.8333, 0.222], ["Ga", 0.0, 0.0, 0.222], ["Ga", 0.1667, 0.3333, 0.222], ["Ga", 0.3333, 0.6667, 0.222], ["Ga", 0.3333, 0.1667, 0.222], ["Ga", 0.5, 0.5, 0.222], ["Ga", 0.6667, 0.8333, 0.222], ["Ga", 0.5, 0.0, 0.222], ["Ga", 0.6667, 0.3333, 0.222], ["Ga", 0.8333, 0.6667, 0.222], ["Ga", 0.8333, 0.1667, 0.222], ["N", 0.1667, 0.6667, 0.2357], ["N", 0.3333, 1.0, 0.2357], ["N", 0.1667, 0.1667, 0.2357], ["N", 0.3333, 0.5, 0.2357], ["N", 0.5, 0.8333, 0.2357], ["N", 0.5, 0.3333, 0.2357], ["N", 0.6667, 0.6667, 0.2357], ["N", 0.8333, 1.0, 0.2357], ["N", 0.6667, 0.1667, 0.2357], ["N", 0.8333, 0.5, 0.2357], ["N", 0.0, 0.8333, 0.2357], ["N", 1.0, 0.3333, 0.2357], ["H", 0.3333, 1.0, 0.2575], ["H", 0.1667, 0.1667, 0.2575], ["H", 0.3333, 0.5, 0.2575], ["H", 0.5, 0.8333, 0.2575], ["H", 0.6667, 0.6667, 0.2575], ["H", 0.6667, 0.1667, 0.2575], ["H", 0.8333, 0.5, 0.2575], ["H", 0.0, 0.8333, 0.2575], ["H", 1.0, 0.3333, 0.2575], ["O", 0.3163, 0.1883, 0.6403], ["O", 0.1292, 0.9003, 0.9035], ["O", 0.513, 0.0131, 0.6397], ["N", 0.3247, 0.6471, 0.6416], ["O", 0.8446, 0.4335, 0.8391], ["Ta", 0.2861, 0.7705, 0.6698], ["O", 0.2491, 0.4392, 0.8998], ["Ta", 0.1774, 0.9332, 0.7826], ["O", 0.0255, 0.8194, 0.8522], ["O", 0.4954, 0.9389, 0.7976], ["O", 0.8095, 0.1502, 0.6385], ["O", 0.1352, 0.6363, 0.6889], ["O", 0.8033, 0.5591, 0.6906], ["Ta", 0.8754, 0.4034, 0.8804], ["O", 0.5386, 0.1742, 0.8373], ["O", 0.7246, 0.3996, 0.9005], ["Ta", 0.6026, 0.7685, 0.8753], ["Ta", 0.8393, 0.5074, 0.6565], ["Ta", 0.9183, 0.1478, 0.8586], ["O", 0.0088, 0.0119, 0.6417], ["O", 0.0185, 0.8435, 0.7198], ["O", 0.7533, 0.8409, 0.7162], ["N", 0.3512, 0.7032, 0.9606], ["Ta", 0.1476, 0.7894, 0.8749], ["O", 0.3532, 0.9243, 0.697], ["Ta", 0.943, 0.9445, 0.7313], ["O", 0.9323, 0.3801, 0.9174], ["O", 0.462, 0.599, 0.8611], ["Ca", 0.1596, 0.514, 0.9352], ["O", 0.7954, 0.9227, 0.8579], ["Ca", 0.16, 0.1889, 0.9327], ["O", 0.565, 0.2043, 0.6912], ["O", 0.4906, 0.5064, 0.6383], ["N", 0.2286, 0.6481, 0.8547], ["O", 0.5012, 0.0322, 0.9033], ["N", 0.7051, 0.3408, 0.962], ["O", 0.3249, 0.9245, 0.8549], ["Ca", 0.8135, 0.9723, 0.6701], ["O", 0.5368, 0.8214, 0.7494], ["O", 0.7375, 0.3923, 0.7388], ["O", 0.0077, 0.0666, 0.6986], ["Ta", 0.3976, 0.0895, 0.7154], ["N", 0.905, 0.2494, 0.7384], ["Ca", 0.9264, 0.9053, 0.8171], ["Ta", 0.4235, 0.8382, 0.9329], ["N", 0.0094, 0.5719, 0.9613], ["O", 0.1225, 0.6007, 0.756], ["O", 0.0312, 0.355, 0.8619], ["O", 0.6591, 0.3837, 0.7933], ["Ta", 0.2414, 0.5474, 0.7688], ["O", 0.4621, 0.2987, 0.7277], ["O", 0.7987, 0.9835, 0.77], ["Ta", 0.4939, 0.663, 0.658], ["Ta", 0.7572, 0.2537, 0.7191], ["Ta", 0.6206, 0.9943, 0.769], ["O", 0.127, 0.286, 0.6377], ["O", 0.9951, 0.6016, 0.8857], ["Ta", 0.2509, 0.4836, 0.863], ["O", 0.143, 0.3352, 0.9608], ["O", 0.2169, 0.8137, 0.804], ["O", 0.9811, 0.1385, 0.8207], ["Ca", 0.2463, 0.288, 0.732], ["N", 0.1327, 0.3527, 0.7813], ["N", 0.8101, 0.6535, 0.952], ["N", 0.6746, 0.337, 0.6411], ["N", 0.7562, 0.1766, 0.8652], ["O", 0.6483, 0.8112, 0.6391], ["O", 0.9955, 0.5043, 0.6375], ["O", 0.0099, 0.1214, 0.8888], ["O", 0.5155, 0.535, 0.958], ["Ta", 0.6635, 0.1607, 0.6585], ["O", 0.4548, 0.7585, 0.6883], ["Ta", 0.9364, 0.192, 0.774], ["O", 0.707, 0.0845, 0.6913], ["O", 0.2081, 0.8269, 0.6406], ["Ca", 0.0929, 0.4222, 0.6696], ["Ca", 0.9647, 0.6199, 0.7261], ["O", 0.6986, 0.8396, 0.9622], ["Ta", 0.7099, 0.2855, 0.818], ["N", 0.1868, 0.0658, 0.8081], ["Ca", 0.518, 0.1953, 0.9341], ["Ta", 0.3487, 0.7884, 0.8278], ["Ta", 0.2305, 0.2587, 0.8028], ["Ca", 0.0735, 0.8164, 0.9468], ["O", 0.2719, 0.1189, 0.6942], ["O", 0.8319, 0.6485, 0.6361], ["N", 0.5318, 0.8762, 0.8519], ["Ta", 0.561, 0.6845, 0.7274], ["O", 0.3525, 0.5464, 0.738], ["O", 0.9856, 0.8449, 0.7743], ["N", 0.3914, 0.3418, 0.7804], ["O", 0.3364, 0.1756, 0.9575], ["O", 0.2659, 0.3519, 0.8382], ["O", 0.3446, 0.6499, 0.8009], ["Ca", 0.9359, 0.8903, 0.8892], ["Ta", 0.5708, 0.4084, 0.7597], ["O", 0.5335, 0.5803, 0.6921], ["O", 0.2563, 0.7664, 0.912], ["Ta", 0.6559, 0.6892, 0.9389], ["O", 0.7203, 0.7064, 0.8981], ["N", 0.5473, 0.7836, 0.9126], ["Ta", 0.837, 0.4802, 0.94], ["N", 0.7687, 0.1844, 0.7932], ["O", 0.2308, 0.3303, 0.6861], ["O", 0.581, 0.1008, 0.7413], ["O", 0.0579, 0.1092, 0.7568], ["O", 0.301, 0.0238, 0.7513], ["Ca", 0.5031, 0.3696, 0.675], ["O", 0.493, 0.9998, 0.9594], ["Ta", 0.1641, 0.1646, 0.6635], ["O", 0.8533, 0.3515, 0.6844], ["O", 0.0264, 0.987, 0.9579], ["N", 0.6256, 0.5964, 0.7522], ["Ta", 0.5463, 0.0463, 0.865]]}, "definitions": "The barrier for holes is the channel's valence edge less the insulator's, and that for electrons is the insulator's conduction edge less the channel's. By our own rule, the glass's valence edge passes over one filled level for every 20 anions, which in oxides usually puts it 0.2 to 0.7 eV under the highest, and with nitrogen can put it further. Its conduction edge passes over up to as many empty levels that are spread over fewer than ten atoms.", "run_times": ["r²SCAN and HSE06 on the channel's crystal (4 atoms): 11 s on 16 vCPUs (Intel Xeon).", "melt, quench and vibrations of the glass with PET-MAD, 6 runs (103 atoms): 727 to 2,045 s each on 4 vCPUs (AMD EPYC, Intel Xeon).", "r²SCAN relaxation of the glass in the DFT code, 6 runs (103 atoms): 327 to 917 s each on 16 vCPUs (Intel Xeon).", "levels of the glass in the DFT code, once with HSE06 and twice with dielectric-dependent PBE0, 6 runs (103 atoms): 311 to 1,018 s each on 16 vCPUs (Intel Xeon).", "melt and quench of the insulator on the channel with PET-MAD, 10 runs (282 atoms): 662 to 3,129 s each on 16 vCPUs (AMD EPYC, Intel Xeon).", "r²SCAN relaxation of the stack in the DFT code, 10 runs (372 atoms): 605 to 873 s each on 16 vCPUs (Intel Xeon)."]}